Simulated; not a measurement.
{"formula": "LuMnO3", "space_group": "P6_3cm", "property": "the elastic constants, and the bulk, shear and Young's moduli", "method": {"name": "small strains, starting from the crystal as relaxed in optB86b-vdW", "program": "VASP 6.6.1", "run_in": "optB86b-vdW", "as_run": ["VASP strained the relaxed crystal, in optB86b-vdW."], "in_general": "The cell is strained slightly along each independent direction, its atoms are relaxed, and the elastic constants are read from the stresses, in the ground state's own method and magnetic order. The moduli are Hill's means for a dense polycrystal at 0 K. They say how a perfect crystal gives at first, and nothing of when it yields or breaks. Our DFT code, VASP or ABINIT gives the forces and stresses, and our own scripts fit the constants to them. Outside our DFT code they also relax the atoms, and they correct VASP's stress for its cutoff."}, "notes": ["VASP strained the relaxed crystal, in optB86b-vdW."], "values": {"bulk_modulus_in_GPa": 168, "shear_modulus_in_GPa": 74, "Young's_modulus_in_GPa": 194}, "structure": {"cell": {"a": 5.994, "c": 11.446}, "sites": [["Lu", "2a", 0, 0, 0], ["Lu", "4b", "1/3", "2/3", 0.0491], ["Mn", "6c", 0.3338, 0, 0.2782], ["O", "2a", 0, 0, 0.3026], ["O", "4b", "1/3", "2/3", 0.2573], ["O", "6c", 0.3023, 0, 0.1144], ["O", "6c", 0.3636, 0, 0.4415]], "relaxed_in": "optB86b-vdW", "starting_structure": "a measured one from the Crystallography Open Database"}, "notes_on_the_results": {"notes": ["Elastic constants in GPa (atoms relaxed under strains of about 1%, x along a and y in the plane of a and b, averaged over magnetic domains): C₁₁ = 226, C₁₂ = 118, C₁₃ = 128, C₃₃ = 348, C₄₄ = 94.9.", "A polycrystal, by Hill's mean: bulk modulus 168 GPa, shear modulus 74.2 GPa, Young's modulus 194 GPa, Poisson's ratio 0.31."], "on_the_method": {"caveats": ["Its ground state is ferrimagnetic by opposed spins, unequal in size or number, on sites that are all alike in the starting structure."]}}, "run_times": {"this_calculation": ["The learned potential PET-OMat, finite-difference Hessian to precondition DFT's relaxation, 7 runs (30 atoms): 14 to 20 s each on 4 vCPUs (AMD EPYC), summing to 2.1 min.", "VASP, optB86b-vdW relaxation in a fixed cell for the elastic constants, 7 runs (30 atoms, 144 k-points, spin-polarised): from 29 min (2 steps) to 1.7 h (6 steps) on 32 vCPUs, summing to 8.5 h.", "Together these used 272 vCPU-hours."]}}